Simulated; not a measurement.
{"material": "amorphous B₆₆Ba₁₇Si₁₇ oxide", "family": "silicate glasses and oxynitrides", "design": {"base": "B", "second": "Ba", "second_percent": 17, "third": "Si", "third_percent": 17, "fourth": null, "fourth_percent": 0, "nitrogen": 0}, "nominal_atomic_percent": {"B": 26.4, "Ba": 6.8, "O": 60.0, "Si": 6.8}, "method": "One cell of this glass, which learned potentials quenched from the melt and DFT then relaxed. One cell's values scatter about the glass's. Springs kept the hot anions from pairing. So fast a quench leaves more disorder than a real glass has, and the composition may really crystallise or unmix. VASP then calculated the cells in r²SCAN+rVV10 at one k-point, without spin. A cell counts as relaxed if no force is over 0.15 eV/Å. A learned potential proposes how the ions follow a strain or a field, and directions in which it slides are pinned. That can leave one cell's modulus a fifth too high. The moduli are Voigt's averages, an upper bound. Neighbours are counted within 1.32 times the cation's usual distance to its three nearest anions, and their means are over the cations. The mean bond length averages each kind of bond's median. The formation energy is from the elements' crystals and molecules, whose runs had their own cutoff and k-meshes, with no correction. The electrons' responses are plain r²SCAN's. The spectrum is of independent electrons on a finer mesh, with the empty bands raised by HSE06's shift. Tauc's line is fitted where α is 30,000 to 200,000 per cm, and no gap is given where it ends well below the cells' lowest transitions. The index is at 633 nm, from ε∞ in a finite field, with that spectrum's dispersion.", "check_against_measurements": {"summary": "Against measurements on dense films and bulk glasses of oxides and oxynitrides, this method's mean error, and its root-mean-square error in a change, were: density 1% low and 5% (45 cases); Young's modulus 18% low and 21% (29 cases); index 1% high and 3% (34 cases); dielectric constant κ 3% low and 37% (76 cases); Tauc gap 13% low and 23% (31 cases, and 1 with no value). Over amorphous materials of all sorts, they were 1% high and 2% for 50 bond lengths, and 1% high and 13% for 53 coordination numbers. No formation energy or thermal conductivity was compared.", "properties": {"density": {"bar": "met", "least_change_taken_as_resolved": "12%"}, "Young's modulus": {"bar": "missed, with an error in a change of 21% (23% among films), against a bar of 11% and 64% for predicting no change", "least_change_taken_as_resolved": "26%"}, "refractive index": {"bar": "missed, with an error in a change of 4.1% among films, against a bar of 3.5% and 19% for predicting no change", "least_change_taken_as_resolved": "7%"}, "dielectric constant κ": {"bar": "missed, with an error in a change of 37% (45% among films), against a bar of 15% and 90% for predicting no change", "least_change_taken_as_resolved": "57%"}, "Tauc gap": {"bar": "missed, with an error in a change of 23%, against a bar of 9% and 39% for predicting no change", "least_change_taken_as_resolved": "26%"}, "mean bond length": {"bar": "missed, with an error in a change of 2.7% among films, against a bar of 2% and 22% for predicting no change", "least_change_taken_as_resolved": "4%"}, "mean coordination number": {"bar": "missed, with an error in a change of 13% (15% among films), against a bar of 10% and 69% for predicting no change", "least_change_taken_as_resolved": "17%"}}}, "atoms_in_the_cell": {"B": 26, "Ba": 6, "O": 59, "Si": 7}, "density_g_per_cm3": 3.015, "youngs_modulus_gpa": 47.271, "mean_coordination": 4.077, "mean_bond_length_angstrom": 1.894, "formation_energy_ev_per_atom": -2.778, "static_dielectric_constant": 6.805, "refractive_index": 1.586, "tauc_gap_ev": 6.964, "bulk_modulus_gpa": 38.604, "shear_modulus_gpa": 18.239, "electronic_dielectric_constant": 2.48, "hse06_gap_between_levels_at_gamma_ev": 6.25, "failures": [], "structure_from_the_learned_potential": {"cubic_cell_side_angstrom": 10.726, "positions_angstrom": {"B": [[6.231, 2.283, 0.104], [8.756, 4.973, 9.257], [1.758, 4.447, 1.192], [6.886, 4.072, 1.558], [6.221, 8.473, 1.193], [9.287, 10.335, 1.557], [6.654, 1.826, 4.094], [4.264, 6.146, 4.425], [7.077, 1.807, 8.641], [7.79, 3.737, 7.093], [9.91, 9.312, 3.753], [9.141, 3.301, 2.508], [0.867, 1.331, 5.788], [9.793, 3.448, 0.086], [7.143, 10.331, 7.787], [7.071, 0.862, 1.923], [6.702, 6.289, 0.501], [1.249, 2.434, 10.555], [8.199, 7.828, 4.684], [2.617, 0.356, 9.846], [3.797, 7.525, 7.318], [1.281, 9.987, 4.247], [2.423, 8.356, 2.714], [2.083, 8.199, 8.837], [9.882, 6.259, 4.112], [2.662, 0.789, 7.429]], "Ba": [[6.844, 6.969, 7.778], [0.136, 6.269, 7.307], [10.076, 10.631, 8.568], [3.849, 4.755, 9.439], [10.351, 7.441, 0.681], [3.331, 1.784, 3.604]], "O": [[9.043, 6.827, 5.129], [2.98, 5.694, 4.545], [8.622, 3.723, 5.912], [6.406, 4.209, 6.8], [0.811, 8.402, 9.141], [5.764, 2.761, 4.566], [0.372, 5.732, 4.635], [9.246, 6.18, 9.516], [2.935, 10.671, 8.609], [1.78, 4.543, 2.593], [5.885, 3.384, 0.882], [6.676, 1.121, 0.634], [1.293, 0.638, 6.972], [9.626, 6.308, 2.843], [2.307, 9.523, 3.435], [9.711, 2.984, 3.683], [9.489, 10.094, 0.294], [3.209, 10.526, 0.231], [3.237, 8.331, 1.635], [8.675, 3.963, 10.24], [1.558, 2.628, 5.596], [7.805, 1.505, 4.698], [4.353, 6.349, 7.504], [6.197, 1.204, 2.944], [6.846, 7.732, 4.861], [7.189, 7.585, 0.85], [7.407, 0.487, 8.845], [7.772, 3.36, 2.344], [8.366, 4.756, 7.967], [1.569, 1.219, 10.056], [0.222, 9.179, 4.639], [5.348, 8.91, 0.23], [1.63, 7.266, 2.93], [8.267, 0.318, 2.19], [6.954, 5.408, 1.548], [1.678, 5.429, 0.337], [6.165, 2.458, 9.476], [4.601, 8.589, 6.907], [0.073, 2.946, 10.034], [2.025, 3.083, 0.755], [6.07, 6.015, 10.109], [6.043, 0.008, 7.048], [4.439, 7.432, 3.985], [2.931, 2.167, 7.832], [1.914, 4.562, 7.533], [7.922, 9.286, 7.578], [2.44, 7.804, 7.546], [3.15, 8.123, 9.756], [9.978, 3.356, 1.43], [10.201, 9.784, 2.507], [6.069, 8.896, 2.489], [5.328, 5.347, 4.68], [5.169, 9.85, 4.713], [7.764, 2.425, 7.68], [1.324, 0.565, 4.546], [10.151, 1.454, 5.816], [8.642, 8.943, 4.063], [3.555, 0.365, 6.302], [3.895, 3.598, 5.964]], "Si": [[9.098, 2.427, 5.096], [4.788, 10.08, 6.3], [5.395, 3.991, 5.589], [5.679, 8.491, 3.998], [3.736, 8.987, 0.254], [1.653, 5.794, 3.628], [2.482, 3.307, 6.764]]}}, "structure_relaxed_by_dft": {"cubic_cell_side_angstrom": 10.734, "positions_angstrom": {"B": [[6.231, 2.287, 0.108], [8.751, 4.962, 9.283], [1.745, 4.467, 1.178], [6.902, 4.083, 1.565], [6.234, 8.478, 1.178], [9.306, 10.365, 1.558], [6.651, 1.819, 4.111], [4.268, 6.154, 4.418], [7.067, 1.8, 8.65], [7.793, 3.74, 7.109], [9.93, 9.323, 3.752], [9.153, 3.293, 2.519], [0.867, 1.333, 5.807], [9.789, 3.429, 0.09], [7.162, 10.321, 7.792], [7.079, 0.87, 1.935], [6.736, 6.301, 0.486], [1.252, 2.437, 10.551], [8.205, 7.819, 4.669], [2.63, 0.35, 9.855], [3.792, 7.53, 7.308], [1.293, 10.005, 4.262], [2.426, 8.364, 2.727], [2.065, 8.207, 8.831], [9.885, 6.221, 4.121], [2.683, 0.797, 7.438]], "Ba": [[6.852, 6.964, 7.75], [0.118, 6.262, 7.332], [10.084, 10.68, 8.577], [3.878, 4.772, 9.453], [10.37, 7.467, 0.686], [3.284, 1.887, 3.622]], "O": [[9.033, 6.807, 5.123], [2.983, 5.697, 4.533], [8.623, 3.724, 5.921], [6.406, 4.212, 6.811], [0.789, 8.423, 9.126], [5.765, 2.761, 4.58], [0.375, 5.722, 4.662], [9.261, 6.161, 9.557], [2.963, 10.686, 8.616], [1.772, 4.557, 2.584], [5.898, 3.397, 0.882], [6.676, 1.128, 0.645], [1.309, 0.641, 6.987], [9.652, 6.246, 2.845], [2.32, 9.531, 3.455], [9.72, 2.977, 3.699], [9.5, 10.119, 0.292], [3.215, 10.52, 0.232], [3.23, 8.326, 1.639], [8.664, 3.935, 10.255], [1.555, 2.643, 5.625], [7.805, 1.501, 4.717], [4.357, 6.354, 7.491], [6.197, 1.198, 2.956], [6.849, 7.755, 4.855], [7.218, 7.602, 0.837], [7.396, 0.477, 8.856], [7.784, 3.368, 2.351], [8.369, 4.759, 7.984], [1.583, 1.218, 10.07], [0.225, 9.2, 4.651], [5.342, 8.893, 0.222], [1.618, 7.28, 2.953], [8.289, 0.345, 2.198], [6.973, 5.424, 1.546], [1.654, 5.45, 0.323], [6.152, 2.454, 9.483], [4.587, 8.6, 6.892], [0.062, 2.93, 10.036], [2.027, 3.106, 0.735], [6.112, 6.017, 10.096], [6.067, 10.717, 7.037], [4.445, 7.442, 3.976], [2.945, 2.182, 7.847], [1.929, 4.584, 7.565], [7.959, 9.283, 7.589], [2.431, 7.805, 7.542], [3.124, 8.125, 9.764], [9.988, 3.327, 1.433], [10.224, 9.815, 2.511], [6.077, 8.904, 2.476], [5.332, 5.348, 4.676], [5.173, 9.867, 4.704], [7.767, 2.421, 7.694], [1.324, 0.578, 4.561], [10.155, 1.453, 5.845], [8.666, 8.921, 4.038], [3.576, 0.389, 6.304], [3.889, 3.613, 5.963]], "Si": [[9.103, 2.42, 5.112], [4.796, 10.092, 6.291], [5.396, 3.996, 5.596], [5.679, 8.511, 3.986], [3.731, 8.976, 0.255], [1.642, 5.8, 3.635], [2.487, 3.327, 6.785]]}}, "run_times": ["melt and quench on the learned potential PET-MAD-S 1.6 (with VASP's single points, to correct its pressure), 6 runs (97 to 100 atoms): 6,690 to 7,162 s each on 4 vCPUs (AMD EPYC).", "r²SCAN+rVV10 relaxation in VASP, 6 runs (97 to 100 atoms): 262 to 1,286 s each on 16 vCPUs (AMD EPYC, Intel Xeon).", "r²SCAN response to a field in VASP, 4 runs (97 to 100 atoms): 725 to 1,635 s each on 16 vCPUs (AMD EPYC, Intel Xeon).", "r²SCAN+rVV10 force constants in VASP, 4 runs (97 to 100 atoms): 432 to 664 s each on 16 vCPUs (AMD EPYC, Intel Xeon).", "r²SCAN+rVV10 elastic constants in VASP, 6 runs (97 to 100 atoms): 688 to 1,514 s each on 16 vCPUs (AMD EPYC).", "HSE06 levels in VASP, 4 runs (97 to 100 atoms): 115 to 147 s each on 16 vCPUs (AMD EPYC, Intel Xeon).", "r²SCAN optical spectrum in VASP, 4 runs (97 to 100 atoms): 409 to 901 s each on 16 vCPUs (AMD EPYC, Intel Xeon).", "r²SCAN response to a field in VASP (again, by damped steps, as the Born charges had missed their sum rule) (97 atoms): 2,052 s on 16 vCPUs (AMD EPYC)."]}